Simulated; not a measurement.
{"formula": "Sc3AlO", "space_group": "P6_3/mmc", "property": "orbital make-up of the electronic states", "method": {"name": "r²SCAN, with Löwdin's projections of the states", "program": "our DFT code", "known_error": "In our tests on 61 crystals, our DFT code and VASP agreed within 0.05 eV on a centre and 1 point on a share nine times in ten, but another choice of orbitals often changes a share by 10 to 60% of itself, and typically moves a centre by 0.1 eV, or by 0.3 for an early metal's d and 0.7 for a metal's p."}, "notes": ["Our DFT code projects the states on free atoms' orbitals, made orthogonal by Löwdin's method, and our own script averages over energy, so counts and shares are approximate.", "A shell's centre is the mean energy of the middle 80% of its filled states, over all its element's atoms, and its marks are the means around their 10% and 90% points. Its count includes its share of the bonds, so a formally empty shell has one too.", "What a shell has below the lowest energy that is counted, as in the 2s bands of N, O and F, is left out, so its count can be short.", "Energies are from the Fermi level, and states are counted down to −12 eV. A shell may have gaps between its marks, so its centre is a mean and needn't be a level. Weight in a distant band can pull a mark far out, and the centre too.", "Densities of states are of both spins, and are converged to about 5%, except beside narrow peaks and in dips. Those at the Fermi level are averaged over about 0.1 eV, so beside a steep edge they take in its tail.", "The rest of the states lies in shells that aren't named, such as most elements' outer s, or in no orbital, as between the atoms. Most metals' empty p shells aren't projected on, so their neighbours' counts and shares take in part of that weight.", "The d shell of Sc is wide enough to take in part of the neighbours' states, so its weight in the filled states and at the Fermi level can be too high.", "The remaining notes are on the crystal's structure and ground state.", "r²SCAN can give a metal moments that are too large, or that the real one lacks, and can choose the wrong order."], "caution": "The crystal's structure or ground state is in some doubt; see the notes after the results.", "structure": {"cell": {"a": 6.181, "c": 5.161}, "sites": [["Sc", "6h", 0.8328, 0.6656, 0.25], ["Al", "2c", "1/3", "2/3", 0.25], ["O", "2a", 0, 0, 0]], "relaxed_in": "r²SCAN", "starting_structure": "a calculated one from the Alexandria database"}, "values": {"filled_shells": {"Sc 3d": {"electrons_per_atom": 1.8, "centre_eV": -2.0, "lower_mark_eV": -6.4, "upper_mark_eV": -0.2}, "Al 3p": {"electrons_per_atom": 2.8, "centre_eV": -2.04, "lower_mark_eV": -3.5, "upper_mark_eV": -1.1}, "O 2p": {"electrons_per_atom": 4.9, "centre_eV": -6.62, "lower_mark_eV": -7.6, "upper_mark_eV": -5.0}}, "states_at_the_fermi_level_per_eV_per_atom": 0.56, "mean_states_per_eV_per_atom_in_ranges_from_the_fermi_level": {"−1.5 to 0 eV": 0.53, "−0.3 to 0 eV": 0.49, "0 to 0.3 eV": 0.52, "0 to 1.5 eV": 0.84}, "shares_at_the_fermi_level_percent": {"Sc 3d": 82, "Al 3p": 5, "O 2p": 2, "the rest": 11}, "states_at_the_fermi_level_per_eV_per_atom_of_its_element": {"Sc 3d": 0.77, "Al 3p": 0.14, "O 2p": 0.056}}, "ground_state": {"method": "r²SCAN", "program": "our DFT code", "energy_above_hull_meV_per_atom": 24, "magnetic_order": "ferromagnetic", "kind_of_order_is_decided_in_this_method": false}, "notes_on_the_results": {"notes": ["Within 1.5 eV of the Fermi level the density of states, per eV and atom and averaged over about 0.1 eV, is highest (1.19) at +1.45 eV. Within 1.5 eV of the Fermi level it is lowest (0.40) at −0.60 eV.", "The remaining notes are on the crystal's structure and ground state.", "The crystal lies 24 meV per atom above another structure of this formula, one from OQMD in space group Pm-3m.", "The magnetic order is undecided, since a rougher run with opposed spins, which are slight within the atomic spheres, ended near or below parallel spins and wasn't followed up."]}, "run_times": {"this_property": ["Our DFT code, r²SCAN single point with density of states (10 atoms, 7×7×7 k-mesh, 1,872-point k-mesh for the density of states, spin-polarised): 22 s on 16 vCPUs (AMD EPYC)."]}}